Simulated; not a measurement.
{"formula": "SrMg2Bi2", "space_group": "P-3m1", "property": "barrier to an ion's migration", "of": {"ion": "Mg", "charge": 2, "mechanism": "vacancy", "path": "the easiest"}, "method": {"name": "r²SCAN+rVV10 in a supercell, on paths from nudged elastic bands in the learned potential PET-MAD", "program": "The DFT code, with UPET 0.3.1 and ASE 3.30 for the paths", "known_error": "For doubly charged ions in crystals without moments we have compared only four barriers with measurements, which plain r²SCAN missed by 0.1 to 0.3 eV, three of them too low."}, "notes": ["The barrier is the least energy, above the lowest form of one isolated vacancy, at which the hops that were found join into an endless path. The energy to make the vacancy, its binding to other defects, and zero-point motion are left out.", "The supercell has 45 atoms and repeats every 11.5 Å, with the crystal's lattice held. The vacancy is made by removing Mg²⁺, against a uniform background charge, so no polaron goes with it.", "The potential's own figures and the size corrections come from structures that the learned potential PET-MAD relaxed and DFT didn't. The potential was trained on r²SCAN, and has no notion of charge.", "Each energy has its own size correction, for the strain between the defect and its periodic copies, which the potential finds in a cell of 315 atoms. By a sum over point charges, the charge's interaction with its copies makes the barrier too high by about 0.6 eV divided by the static permittivity, which wasn't calculated.", "The search follows a limited number of forms and hops, and can miss a lower path.", "Fixed settings of the search for hops, unless a run says otherwise: BFGS relaxes the defect's forms to 0.015 eV/Å or for 150 steps, whichever comes first. Each hop is first relaxed halfway along, in up to 5 of the roomiest ways past the atoms in between. Only hops that may bear on a barrier, and a few more, get a band, by one of those ways. Another way gets one only if its middle lies below that band's top, so a lower way can be missed. A band starts with 5 to 9 images between its ends, and has springs of 1 eV/Å² and the improved tangent. FIRE moves it to 0.3 eV/Å or for 25 steps, and then, with its top image climbing and looser limits for the others, to 0.04 eV/Å or for 80 steps. A band that passes a resting place is split there. A top image that hasn't settled is then moved on its own, by BFGS. A hop is given up if its ends relax to other places, if over 0.12 eV/Å is left on its top image, or if an atom jumps over 2.2 Å between images. In a larger cell BFGS relaxes each form and saddle to 0.01 eV/Å or for 110 steps, with a saddle kept from moving along its unstable mode, or along its band if none is found. It counts as lost there if its fastest atom's distance to one of its 4 nearest neighbours changes by over 0.3 Å. Any band still running 120 minutes into the search is stopped, and so is any relaxation at 180 minutes.", "Fixed settings of the denser bands in PET-MAD: up to 12 hops that still have no saddle, and may decide the easiest path or the barrier that was asked for, get such bands from two starts, and keep the lower. Those have 7 to 35 images between their ends, whatever number the run has set, and springs of 5 eV/Å². FIRE moves them whole for up to 250 steps, and only then do their top images climb, by BFGS. They are given up 220 minutes into the search, and in this potential the search's other two limits on time are 180 minutes longer than usual.", "Fixed settings of DFT's correction of a hop: it takes up to 10 quasi-Newton steps, which start from the potential's force constants and move no atom over 0.2 Å. They end once the next is predicted to change the energy by under 0.02 eV, or 0.06 after the last that is allowed, and that change is added. A saddle whose first forces reach 0.15 eV/Å (rms) is also tested by a step off it, if any step is left.", "The values leave out spin–orbit coupling.", "The remaining notes are on the crystal's structure and ground state.", "The ground state's two gaps alone don't show whether spin–orbit coupling has inverted the bands.", "Without spin–orbit coupling, the gap in r²SCAN+rVV10 of a compound of Pb, Bi or Po can be far wider than the real one, as it is in PbTe and Bi₂Te₃.", "With spin–orbit coupling a gap in r²SCAN+rVV10 is usually too narrow, unless the bands are inverted, so it needn't be nearer the real one than the gap without."], "caution": "Some of these results are doubtful; see the notes after them.", "structure": {"cell": {"a": 4.798, "c": 7.936}, "sites": [["Sr", "1a", 0, 0, 0], ["Mg", "2d", "1/3", "2/3", 0.3742], ["Bi", "2d", "1/3", "2/3", 0.7467]], "relaxed_in": "r²SCAN+rVV10", "starting_structure": "a calculated one from the Materials Project"}, "values": {"barrier_eV": 0.6, "path_crosses_the_crystal": "in the ab plane", "hops_calculated_in_DFT": [{"between": "two Mg sites", "length_Å": 3.41, "saddle_above_the_lowest_form_eV": 0.6}], "neighbours_of_the_moving_ion": {"at_the_limiting_saddle": "2 Bi at 2.72 Å and 4 Mg at 3.72 Å", "nearest_other_atom_there": "Bi at 3.96 Å", "nearest_Bi_there_had_they_not_moved": "2.40 Å", "nearest_Bi_when_it_is_on_its_lattice_site": "4 at 2.94 Å"}, "size_correction_in_the_barrier_eV": -0.03, "by_the_learned_potential_alone": {"barrier_eV": 0.56, "energies_along_the_limiting_hop_without_size_correction_eV": [0.0, 0.13, 0.43, 0.59, 0.46, 0.15, 0.0], "limiting_hop_bows_by_Å": 0.0}}, "ground_state": {"method": "r²SCAN+rVV10", "program": "dft", "energy_above_hull_meV_per_atom": 0, "magnetic_order": "none"}, "notes_on_the_results": {"notes": ["For the vacancy, DFT's energy is that of a structure which the potential relaxed and DFT didn't, since DFT's forces on it were already small.", "On the potential's vacancy and saddle, r²SCAN+rVV10 found forces of 0.05 eV/Å (rms). Relaxing the saddle in r²SCAN+rVV10 moved atoms by up to 0.09 Å. That took 1 step for the saddle.", "Of 2 candidate hops, the potential has a finished band for 1. Those with no finished band include one of 4.80 Å along a, whose roughly relaxed middle lies at 1.09 eV.", "No barrier is given for all three directions, since Mg's sites don't join up in all three directions by hops of up to 6.3 Å, the longest that the search follows.", "To the potential this lattice is squeezed, with a mean pressure of 0.8 GPa, which can shift its own values.", "In the supercell the potential has 0.59 eV for the saddle that limits its own easiest path, and on the same structures, with no atom moved, a second potential, PET-OMat, has 0.55 eV."]}, "run_times": {"this_property": ["The learned potential PET-MAD, relaxations and nudged elastic bands for a vacancy's hops, then single points of the smaller cell in PET-OMat (44 atoms, at least 1 path, minima and saddles relaxed again with 314 atoms): 52 s on 16 vCPUs (Intel Xeon).", "The learned potential PET-MAD, finite-difference Hessian to precondition DFT's steps, 2 runs (44 atoms): 22 to 23 s each on 4 vCPUs (AMD EPYC).", "r²SCAN+rVV10 single point, 3 runs (44 atoms, 1 k-point, charged cell): 32 to 50 s each on 4 vCPUs (Intel Xeon), summing to 2.0 min.", "Together these used 25 vCPU-minutes."]}}